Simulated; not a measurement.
{"formula": "Na2LiBiBr6", "space_group": "R3", "property": "band gap", "method": {"name": "HSE06, without phonons or spin–orbit coupling, but for the values that name the coupling", "program": "dft", "known_error": "In our tests on 56 compounds of Tl, Pb or Bi, HSE06 without spin–orbit coupling missed the measured gap by 0.5 eV on average, and was usually too wide."}, "notes": ["HSE06's band edges were sought on its k-mesh, at points where the ground state's bands lie at or near their edges, and where its own levels pointed to a narrower gap. So a place that symmetry doesn't fix is usually taken from those bands, and is only rough.", "The change that spin–orbit coupling makes to the gap is from HSE06 made self-consistent with it.", "In our tests on 16 gaps under 4 eV, HSE06 with the coupling was 0.2 eV narrower than measured on average, and it can be 1 eV narrower in an ionic crystal.", "Coordinates of k are in the reciprocal axes of the conventional cell."], "structure": {"cell": {"a": 7.072, "c": 20.725}, "sites": [["Na", "3a", 0, 0, 0], ["Na", "3a", 0, 0, 0.495], ["Li", "3a", 0, 0, 0.6681], ["Bi", "3a", 0, 0, 0.3181], ["Br", "9b", 0.0117, 0.3268, 0.5819], ["Br", "9b", 0.0015, 0.6459, 0.0707]], "relaxed_in": "r²SCAN+rVV10", "starting_structure": "a calculated one from the Alexandria database"}, "values": {"band_gap_eV": 4.28, "gap_type": "indirect", "valence_top_at": "near k = (0.23, −0.21, 0.98)", "conduction_bottom_at": "zone-boundary point k = (0, 0, 1.5)", "least_direct_gap_eV": 4.34, "least_direct_gap_at": "zone-boundary point k = (0, 0, 1.5)", "band_gap_with_spin_orbit_eV": 3.28, "least_direct_gap_with_spin_orbit_eV": 3.35}, "ground_state": {"method": "r²SCAN+rVV10", "program": "dft", "energy_above_hull_meV_per_atom": 15, "band_gap_eV": 3.81, "band_gap_with_spin_orbit_eV": 2.82, "magnetic_order": "none"}, "notes_on_the_results": {"notes": ["At their nearest, the two edges' k-points lie 0.28 Å⁻¹ apart."]}, "run_times": {"this_property": ["HSE06 single point with band energies, 2 runs (10 atoms): 19 s (25 k-points, bands at 5 k-points) and 21 s (16 k-points, bands at 4 k-points) on 16 vCPUs.", "HSE06+SOC single point with band energies (10 atoms, 16 k-points, bands at 4 k-points): 2.8 min on 16 vCPUs (Intel Xeon).", "Together these used 55 vCPU-minutes."]}}